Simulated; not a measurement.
{"formula": "BaSr3Ti4O12", "space_group": "I4mm", "property": "lattice thermal conductivity", "of": {"temperature_K": 300}, "method": {"name": "harmonic phonons by finite displacements in r²SCAN", "program": "Our DFT code for the forces and phonopy 4.13 for the interpolation, with our own scripts for the force constants and sums", "known_error": "In our tests of r²SCAN, 11 of 136 crystals with a measured structure had an imaginary mode, and in 7 crystals whose lowest mode was at 20i to 73i cm⁻¹, VASP's lay within 9 cm⁻¹ of it."}, "notes": ["The remaining notes are on the crystal's structure and ground state.", "The gap in r²SCAN is typically 20 to 30% too narrow, by our tests."], "caution": "Some of these results are doubtful; see the notes after them.", "structure": {"cell": {"a": 7.844, "c": 7.927}, "sites": [["Ba", "2a", 0, 0, 0.0004], ["Sr", "2a", 0, 0, 0.4955], ["Sr", "4b", 0, 0.5, 0.4962], ["Ti", "8c", 0.2497, 0.2497, 0.744], ["O", "8c", 0.2472, 0.2472, 0.5089], ["O", "8d", 0.2512, 0, 0.2589], ["O", "8d", 0.2527, 0, 0.7565]], "relaxed_in": "r²SCAN", "starting_structure": "an ordered model of a disordered alloy, made by putting other elements into a structure from the Materials Project or the Crystallography Open Database and relaxing it with the learned potential PET-OMat"}, "values": {"conductivity_W_per_m_K": null}, "ground_state": {"method": "r²SCAN", "program": "our DFT code", "energy_above_hull_meV_per_atom": 5, "magnetic_order": "none"}, "notes_on_the_results": {"notes": ["No conductivity was calculated, since the Boltzmann equation needs every phonon to be real.", "There are imaginary modes at 1 of the 4 wavevectors that were calculated. The lowest calculated mode is 67i cm⁻¹ at Γ. It has 62% of its kinetic energy on O and 33% on Ti, and moves the atoms mostly perpendicular to c. O moves furthest. So the crystal would distort at 0 K, unless zero-point motion prevents it. Heat can make such a structure stable, which harmonic phonons can't show."]}, "run_times": {"this_property": ["Our DFT code, r²SCAN single point (20 atoms, 128 k-points): 32 s on 4 vCPUs (AMD EPYC).", "Our DFT code, r²SCAN single point, 85 runs: from 14 s (20 atoms, 128 k-points) to 45 s (40 atoms, 4×4×4 k-mesh) on 16 vCPUs (AMD EPYC), summing to 44 min.", "Our DFT code, r²SCAN DFPT permittivity and Born charges with their ground state (20 atoms, 4×4×4 k-mesh, 4×4×4 k-mesh for the density and further k-points of its own for the field's response): 15 s on 16 vCPUs (AMD EPYC).", "phonopy, phonon spectrum and thermal properties from given force constants (20 atoms): 7 s on 4 vCPUs (Intel Xeon).", "phonopy, phonon density of states from given force constants (20 atoms): 2 s on 4 vCPUs (Intel Xeon).", "Together these used 12 vCPU-hours."]}}